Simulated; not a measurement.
{"fragment": "TaCl5", "formula": "TaCl5", "covered_by": "Ta*, 25 in the cell, or 17.9 a nm²", "face": "Al₃Ta(110)", "about": "Part of a network of reactions for the thermal atomic layer deposition of Al3Ta on itself. The slab was cut from the crystal at rev-vdW-DF2's lattice (a = 3.846, c = 8.550 Å), and is 8.1 Å thick, with its lowest 57% of atoms held and Al outermost. In rev-vdW-DF2 it had the lowest surface energy of 23 endings of 9 low-index faces that aren't polar, each in its smallest cell, at chemical potentials midway between those of the film's equilibria with its two neighbouring solids. In rev-vdW-DF2's tests of this slab with Cl, CO and an adatom, a finer k-mesh than the energies' moved an energy of adsorption by up to 0.01 eV (0.7%), a wider cell (where the site was the same) by 0.01 eV (0.6%), and more held layers by 0.04 eV (2.3%), where the percentages are of those energies' mean size.", "method": "Plane-wave PAW DFT in our DFT code. rev-vdW-DF2 made the structures and vibrations, from starts that learned potentials proposed, and r²SCAN+rVV10, optB88-vdW and RPBE are single points on those structures. optB88-vdW is close kin to rev-vdW-DF2, so their agreement shows little. RPBE has no dispersion, so it binds large fragments too weakly, to the slab and to each other. A star marks what is adsorbed. Energies are electronic, with no zero-point energy unless they say so. PET-MAD ran with D3 dispersion. The slab is Al66Ta18, with its lowest 48 atoms held, in a cell of 1.40 nm² by 27.5 Å, with a dipole correction. Its k-mesh is 2×2 shifted for structures and 3×3 for energies, which are extrapolated from a Gaussian smearing of 0.2 eV. Each energy had a search for lower electronic states. rev-vdW-DF2's also tested for a magnet, and the other methods have spin only where it found one. In a bond or a structure the slab's atoms are marked (s) and the layer's (l), and z is from the slab's highest atom under the layer alone. Atoms count as bonded within 1.22 times the sum of their covalent radii plus 0.1 Å, and hollows of different stacking aren't told apart. Wavenumbers are with the slab held still, so by the reduced mass the stretch of a bond to one of its atoms is too low, by up to about half where that atom is much the lighter. The layer is held still too, so the stretch of a heavy atom's bond to one of its light atoms can be several times too low. The layer serves as the surface. Its atoms stay near their places in the lowest arrangement found in which all touch the slab, and none of the slab's moves by over about 1.8 Å. Each energy is taken against that layer alone. Whatever the equation names is added to the whole layer. Whether such a layer would form, or last at a process's temperature, isn't tested here.", "the_layer_alone_in_rev-vdW-DF2": {"copies_by_their_bonds": {"Ta to 1 Al": 11, "Ta to 4 Al and 1 Ta": 6, "Ta to 5 Al": 6, "Ta to 2 Al": 2}, "contacts_of_bonding_length_between_copies": {"Ta–Ta": 77}, "it_rebuilds_the_face": "It moves atoms of the slab by up to about 1.1 Å."}, "known_errors": ["Against 9 binding energies of H, O and small molecules on Ru, Rh and Ir, derived from measurements, the mean absolute error was 0.33 eV (29% of the mean size) in rev-vdW-DF2, 0.49 (43%) in r²SCAN+rVV10, 0.33 (29%) in optB88-vdW and 0.29 (25%) in RPBE. In rev-vdW-DF2, all of them were too strong. RPBE's error is mostly that of NH₃ and two alkanes, which it binds too weakly or not at all. In rev-vdW-DF2, 7 differences between them of over 0.2 eV (0.61 on average) were 25% off, and 100% had the right sign. So rev-vdW-DF2 missed our pass mark (0.2 eV and 25%, with differences under 50% off and 85% right in sign). Trends between faces are barely tested. No measured case had a halogen, a precursor or a large ligand, or was on Mo or a compound.", "In all 26 whole reactions that were checked against tabulated enthalpies (of metal halides, carbonyls and RuO₄), all four methods put the way from the gaseous precursor to the film too far uphill, by a mean 1.6 to 1.9 eV a molecule (47% to 57% of the mean size). Their spread doesn't show this error, and how it's shared among the steps is unknown.", "That check is of clean faces. Among spectators only two values were checked, water's binding among O on Ru and CO's barrier to burning among O on Rh (with 0.44 of a layer, against the measured 0.5), and the mean absolute error was 0.18 eV (20% of the mean size) in rev-vdW-DF2, 0.33 (37%) in r²SCAN+rVV10, 0.18 (21%) in optB88-vdW and 0.27 (30%) in RPBE. These are too few for a pass.", "A lower arrangement may exist. A fragment that is no step's reactant has seldom had such a start.", "Of 161 random states and tops on covered faces, a search twice as long from another seed found one lower by over 0.1 eV for 29 (18%), by 1.12 eV at most, and only a higher one for 25. It found one for 1 of the 2 that had none.", "In 14 random cases with no spin in the narrower cells, VASP's r²SCAN+rVV10 gave the saddles' heights over their two ends within 0.008 eV of this program's on average (1.0% of their mean size), and 0.04 eV at worst."], "search": "The learned potential PET-MAD relaxed 112 starts, and then 96 changes to the lowest. The starts brought the free molecule down onto the layer, and as that could bond its centre to the surface, 72 more were docked. Another learned potential relaxed the lowest again, with more starts. DFT relaxed 3 of the proposed structures.", "reaction": "TaCl5(g) → TaCl5*", "its_energy_eV": {"covered": {"rev-vdW-DF2": -6.76, "r²SCAN+rVV10": -7.76, "optB88-vdW": -6.63, "RPBE": -4.89, "range": "2.87 eV, 44% of their mean size (1.13 eV without RPBE)", "signs": "agree"}, "clean": {"rev-vdW-DF2": -2.3, "r²SCAN+rVV10": -2.57, "optB88-vdW": -2.33, "RPBE": -0.93}}, "rise_from_the_clean_face_eV": {"rev-vdW-DF2": -4.46, "r²SCAN+rVV10": -5.19, "optB88-vdW": -4.3, "RPBE": -3.96, "range": "1.23 eV, 27% of their mean size (0.89 eV without RPBE)", "signs": "agree"}, "in_rev-vdW-DF2": {"bonded": "Ta to 4 Ta; Cl to 2 Ta (×4)", "bonded_on_the_clean_face": "Ta to 4 Al and 1 Ta; Cl to 1 Al (×4)", "bonds_to_the_slab_Å": {"Ta1–Ta(l)": [2.79, 2.79, 3.2, 3.4], "Cl3–Ta(l)": [2.47, 2.67], "Cl4–Ta(l)": [2.46, 2.66], "Cl5–Ta(l)": [2.46, 2.68], "Cl6–Ta(l)": [2.46, 2.73]}, "own_bonds_Å": {"Ta1–Cl2": 2.43, "Ta1–Cl3": 2.65, "Ta1–Cl4": 2.62, "Ta1–Cl5": 2.62, "Ta1–Cl6": 2.6}, "bader_charge_e": -1.89, "bader_charges_e": {"Ta1": 1.29, "Cl2": -0.6, "Cl3": -0.64, "Cl4": -0.64, "Cl5": -0.64, "Cl6": -0.66}, "work_function_eV": {"the_layer_alone": 4.11, "with_it": 4.74}, "wavenumbers_cm-1": "51 72 80 90 92 117 127 135 145 169 187 190 205 275 278 280 285 298", "structure_Å": "Ta1 0.00 0.00 3.56; Cl2 -0.07 -0.01 5.99; Cl3 -1.68 1.98 4.09; Cl4 -1.64 -1.98 4.08; Cl5 1.60 -1.99 4.13; Cl6 1.59 1.96 4.18; Ta(l) 0.00 -2.32 2.01; Ta(l) 1.29 0.04 0.63; Ta(l) -1.40 0.04 0.46; Ta(l) -0.03 2.33 2.02; Ta(l) -2.78 2.23 1.90; Ta(l) -2.75 -2.13 1.89; Ta(l) 2.72 -2.01 1.94; Ta(l) 2.70 2.02 1.99"}, "doubts": ["Some of these results are doubtful; see the notes after them."], "notes_on_the_results": {"doubts": ["In rev-vdW-DF2 1 of 3 starts of TaCl5* didn't stay as they were. The lowest of those became TaCl* + 4 Cl*, 1.78 eV below the given state, which may be short-lived.", "On PET-MAD 111 of 112 starts of TaCl5* broke up, so it may split as it lands. Its state is only the lowest that stayed whole."]}, "run_times": ["a search for a fragment's layers with the learned potential PET-MAD (114 atoms): 4,065 s on 16 vCPUs (AMD EPYC).", "anneals by molecular dynamics, and relaxations with a learned potential, and not DFT (109 atoms): 120 s on one shared H100.", "relaxations with a learned potential, and not DFT, 2 runs (109 to 115 atoms): 1 to 27 s each on one shared H100.", "rev-vdW-DF2 relaxation of a slab in our DFT code, 4 runs (109 to 115 atoms): 288 to 478 s each on 16 vCPUs (AMD EPYC).", "rev-vdW-DF2 single point on a slab in our DFT code, with a search for lower electronic states, 4 runs (109 to 115 atoms): 120 to 1,472 s each on 16 vCPUs (AMD EPYC, Intel Xeon).", "a search for a fragment's poses with the learned potential PET-MAD (115 atoms): 1,711 s on 16 vCPUs (Intel Xeon).", "r²SCAN+rVV10 single point on a slab in our DFT code, with a search for lower electronic states, 2 runs (109 to 115 atoms): 425 to 451 s each on 16 vCPUs (AMD EPYC).", "optB88-vdW single point on a slab in our DFT code, with a search for lower electronic states, 2 runs (109 to 115 atoms): 207 to 252 s each on 16 vCPUs (Intel Xeon).", "RPBE single point on a slab in our DFT code, with a search for lower electronic states, 2 runs (109 to 115 atoms): 157 to 218 s each on 16 vCPUs (Intel Xeon).", "rev-vdW-DF2 force constants of an adsorbate by finite differences in our DFT code (115 atoms): 1,436 s on 16 vCPUs (Intel Xeon)."]}